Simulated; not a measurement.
{"formula": "Sc4PtIn3", "space_group": "P4/mmm", "property": "electric field gradients and quadrupole couplings", "method": {"name": "r²SCAN", "program": "dft", "known_error": "These runs use the DFT code's usual PAW data, as the ground state did."}, "notes": ["The gradients are for atoms at rest. Vzz is the tensor's principal value of largest size. A coupling is the size of eQVzz/h, for the isotope's tabulated quadrupole moment Q (Stone, IAEA, INDC(NDS)-0833, 2021). A site's number counts its element's sites in the structure's order.", "Spin–orbit coupling is left out, which can move the gradients at and beside Pt and In. In our tests it moved some heavy elements' by next to nothing, and Bi's in Bi₂Se₃ by over half.", "We haven't compared a gradient at Pt with measurement, so the known error doesn't cover it.", "The gradients are those of the magnetic state, whose order, uneven filling of the orbitals or slight distortion can give a site a gradient or an asymmetry that the structure's symmetry forbids. Where it makes a site's atoms differ, the largest is given. An NQR line leaves out the hyperfine field of that order, which would split it.", "The remaining notes are on the crystal's structure and ground state.", "r²SCAN can give a metal moments that are too large, or that the real one lacks, and can choose the wrong order."], "caution": "Some of these results are doubtful; see the notes after them.", "structure": {"cell": {"a": 3.254, "c": 16.111}, "sites": [["Sc", "2g", 0, 0, 0.101], ["Sc", "2g", 0, 0, 0.3671], ["Pt", "1c", 0.5, 0.5, 0], ["In", "1d", 0.5, 0.5, 0.5], ["In", "2h", 0.5, 0.5, 0.2358]], "relaxed_in": "r²SCAN", "starting_structure": "a calculated one from the Alexandria database"}, "values": {"sites": {"Sc1": {"Vzz_1e21_V_per_m2": 0.65, "asymmetry": 0.0, "isotope": "45Sc", "quadrupole_coupling_size_MHz": 3.48, "highest_NQR_line_MHz": 0.746}, "Sc2": {"Vzz_1e21_V_per_m2": 1.27, "asymmetry": 0.0, "isotope": "45Sc", "quadrupole_coupling_size_MHz": 6.74, "highest_NQR_line_MHz": 1.44}, "Pt": {"Vzz_1e21_V_per_m2": 5.95, "asymmetry": 0.0, "Vzz_axis": "along c"}, "In1": {"Vzz_1e21_V_per_m2": -12.7, "asymmetry": 0.0, "isotope": "115In", "quadrupole_coupling_size_MHz": 238, "highest_NQR_line_MHz": 39.6}, "In2": {"Vzz_1e21_V_per_m2": -10.6, "asymmetry": 0.0, "isotope": "115In", "quadrupole_coupling_size_MHz": 199, "highest_NQR_line_MHz": 33.1}}}, "ground_state": {"method": "r²SCAN", "program": "dft", "energy_above_hull_meV_per_atom": 42, "magnetic_order": "antiferromagnetic", "kind_of_order_is_decided_in_this_method": false}, "notes_on_the_results": {"notes": ["At Pt, a coarser mesh of k-points changes the gradient by 17%.", "By Löwdin's projections in the DFT code, Pt's d orbitals hold 9.03 electrons, and dxy + dx²−y² − (dxz + dyz)/2 − dz² is −0.03, with z along the axis of Vzz. These counts move charge from anions to cations, so they compare only between sites with like neighbours, and to about 0.03 electron. A positive imbalance makes Vzz more positive, but uneven p orbitals, which aren't counted, often outweigh it.", "The gradient at Pt is what is left of large parts that cancel.", "At Sc1, Sc2, In1 and In2, a coarser mesh of k-points may change the gradient by up to a quarter, or by 0.04 × 10²¹ V/m² where it is small.", "The remaining notes are on the crystal's structure and ground state.", "The magnetic order is undecided, since the lowest states are too close to rank with confidence."]}, "run_times": {"this_property": ["r²SCAN single point with electric field gradients (16 atoms, 578 k-points, spin-polarised): 56 s on 16 vCPUs (Intel Xeon).", "r²SCAN single point with electric field gradients on a coarser k-mesh as a check (16 atoms, 242 k-points, spin-polarised): 1.9 min on 4 vCPUs (Intel Xeon).", "r²SCAN single point (16 atoms, 242 k-points, spin-polarised): 42 s on 16 vCPUs (AMD EPYC).", "Together these used 34 vCPU-minutes."]}}